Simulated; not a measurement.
{"formula": "BiAlO3", "space_group": "R-3", "property": "spin–orbit splittings at the band edges", "method": {"name": "r²SCAN with spin–orbit coupling", "program": "dft", "known_error": "In our tests on 11 semiconductors with no atom heavier than tellurium, r²SCAN's split-off energies were typically 5% under the measured ones (in Carrier and Wei, arXiv:cond-mat/0403409), while its gaps are usually too narrow, and its spin splittings have had only one test against measurement (Sakano et al., arXiv:1205.3005)."}, "notes": ["The bands, and so the gap, were made self-consistent with spin–orbit coupling, with no atom moved.", "The crystal has an inversion, which with time reversal keeps every level twofold, so no band's spins are split.", "Coordinates of k are in the reciprocal axes of the conventional cell.", "The remaining notes are on the crystal's structure and ground state.", "Without spin–orbit coupling, a wide gap in r²SCAN+rVV10 of an oxide of Bi is typically within about 10% of the measured edge of absorption."], "values": {"r²SCAN_gap_without_the_coupling_eV": 3.42, "r²SCAN_gap_with_the_coupling_eV": 3.31, "valence_top_at": "Γ", "conduction_bottom_at": "near k = (0.57, −0.26, 0.44)", "valence_spin_splitting_meV": 0, "valence_spin_splitting_coefficient_α_eV_Å": 0, "conduction_spin_splitting_meV": 0, "conduction_spin_splitting_coefficient_α_eV_Å": 0}, "structure": {"cell": {"a": 4.976, "c": 19.699}, "sites": [["Bi", "6c", 0, 0, 0.1037], ["Al", "6c", 0, 0, 0.3335], ["O", "18f", 0.0002, 0.3655, 0.9472]], "relaxed_in": "r²SCAN+rVV10", "starting_structure": "a calculated one from the Open Quantum Materials Database"}, "ground_state": {"method": "r²SCAN+rVV10", "program": "dft", "energy_above_hull_meV_per_atom": 64, "magnetic_order": "none"}, "notes_on_the_results": {"notes": ["Without the coupling, neither edge is a threefold level that lies clear of the other bands, so no split-off energy is given.", "The remaining notes are on the crystal's structure and ground state.", "Another structure of this formula, a measured one (COD 4002369) in space group R3c, lies 34 meV per atom below the crystal."]}, "run_times": {"this_property": ["r²SCAN single point, 2 runs (10 atoms): 6 s (81 k-points) and 12 s (320 k-points) on 4 vCPUs (AMD EPYC).", "r²SCAN single point with band energies, 3 runs (10 atoms, 81 k-points): from 7 s (bands at 15 k-points) to 13 s (bands at 99 k-points) on 4 vCPUs (AMD EPYC), summing to 29 s.", "r²SCAN+SOC single point with band energies (10 atoms, 81 k-points, with a search for the band edges over many further k-points): 8 s on 16 vCPUs (AMD EPYC).", "Together these used 5.3 vCPU-minutes."]}}